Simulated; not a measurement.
{"formula": "SrInPuCl6", "space_group": "P-31c", "property": "electric field gradients and quadrupole couplings", "method": {"name": "r²SCAN+U (U = 1 eV on Pu)", "program": "dft", "known_error": "In our tests on 74 crystals, none a known magnet or with a U, 83 quadrupole couplings lay typically 10% from the measured ones, but small ones can be far off, and in four salts with nearly degenerate d orbitals Fe's Mössbauer splittings were mostly 1.6 to 3 times too large."}, "notes": ["The gradients are for atoms at rest. Vzz is the tensor's principal value of largest size. A coupling is the size of eQVzz/h, for the isotope's tabulated quadrupole moment Q (Stone, IAEA, INDC(NDS)-0833, 2021).", "Spin–orbit coupling is left out, which can move the gradients at and beside In and Pu. In our tests it moved some heavy elements' by next to nothing, and Bi's in Bi₂Se₃ by over half.", "The remaining notes are on the crystal's structure and ground state.", "With spin–orbit coupling a gap in r²SCAN+U is usually too narrow, so it needn't be nearer the real one than the gap without.", "r²SCAN+U can choose the wrong magnetic order, or give one to a crystal that really has none."], "caution": "Some of these results are doubtful; see the notes after them.", "values": {"sites": {"Sr": {"Vzz_1e21_V_per_m2": 2.47, "asymmetry": 0.1, "isotope": "87Sr", "quadrupole_coupling_size_MHz": 18.2, "highest_NQR_line_MHz": 3.04}, "In": {"Vzz_1e21_V_per_m2": 0.66, "asymmetry": 0.49, "isotope": "115In", "quadrupole_coupling_size_MHz": 12.4, "highest_NQR_line_MHz": 2.02}, "Pu": {"Vzz_1e21_V_per_m2": null}, "Cl": {"Vzz_1e21_V_per_m2": -3.78, "asymmetry": 0.85, "isotope": "35Cl", "quadrupole_coupling_size_MHz": 7.47, "highest_NQR_line_MHz": 4.16}}}, "structure": {"cell": {"a": 7.461, "c": 12.868}, "sites": [["Sr", "2c", "1/3", "2/3", 0.25], ["In", "2b", 0, 0, 0], ["Pu", "2d", "2/3", "1/3", 0.25], ["Cl", "12i", 0.0161, 0.372, 0.6327]], "relaxed_in": "r²SCAN+U (U = 1 eV on Pu)", "starting_structure": "a calculated one from the Alexandria database"}, "ground_state": {"method": "r²SCAN+U", "program": "dft", "energy_above_hull_meV_per_atom": 53, "magnetic_order": "ferromagnetic", "kind_of_order_is_decided_in_this_method": false}, "notes_on_the_results": {"notes": ["In 10²¹ V/m², Vzz comes out as +11.8 (asymmetry 0.25) at Pu. That isn't given as a value, since the f shell may be partly filled, and this calculation can't be relied on for which of its orbitals are filled.", "By Löwdin's projections, Cl's p orbital along the axis of Vzz holds 1.86 electrons, and the two across it 1.79 each on average. These counts move charge from anions to cations, so they compare only between sites with like neighbours, and to about 0.03 electron. In our tests an imbalance of under 0.2 electron followed the gradient poorly.", "The gradients are those of the magnetic state, whose order, uneven filling of the orbitals or slight distortion can give a site a gradient or an asymmetry that the structure's symmetry forbids. Where it makes a site's atoms differ, the largest is given. Vzz runs from −3.78 to −3.36 at Cl. An NQR line leaves out the hyperfine field of that order, which would split it.", "Where the asymmetry is near 1, Vzz's sign and axis say little.", "The remaining notes are on the crystal's structure and ground state.", "The ground state's moments on plutonium are the spins alone, without the orbital moments that spin–orbit coupling brings. The real moments on plutonium, and their order, may be quite different, or they may vanish.", "The magnetic order is undecided, since the lowest states are too close to rank with confidence. The spins lie 7.4 Å or more apart and hardly couple, so they would be paramagnetic at all but the lowest temperatures.", "An order of the f orbitals strains the crystal by up to 0.4% and shifts atoms by up to 0.02 Å, which is averaged out in the structure that is given.", "The electrons with a U may settle in several states, and this is the lowest that a search found in this cell."]}, "run_times": {"this_property": ["r²SCAN+U single point with electric field gradients (18 atoms, 60 k-points, spin-polarised): 82 s on 16 vCPUs (Intel Xeon).", "r²SCAN+U single point (18 atoms, 60 k-points, spin-polarised): 34 s on 16 vCPUs (AMD EPYC).", "Together these used 31 vCPU-minutes."]}}